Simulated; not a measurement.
{"formula": "Ag3Au7Al2", "space_group": "P-1", "property": "Mössbauer parameters", "of": {"nucleus": "197Au"}, "method": {"name": "r²SCAN", "program": "dft", "known_error": "Those of linear gold(I) were 11 to 38% too small, and those of square-planar gold(III) up to 1.9 mm/s off, most of all where the measured one is near zero."}, "notes": ["Spin–orbit coupling is left out, which can move the gradients at and beside Au. In our tests it moved some heavy elements' by next to nothing, and Bi's in Bi₂Se₃ by over half.", "Where the asymmetry is near 1, the signs and Vzz's axis say little.", "The line was fitted to shifts from −1.47 to +2.45 mm/s, so one outside that range may be further off."], "values": {"sites": {"Au1": {"isomer_shift_mm_per_s": null, "quadrupole_splitting_mm_per_s": 0.58, "Vzz_1e21_V_per_m2": 5.3, "asymmetry": 0.45, "Vzz_axis": "at 53° to its shortest bond (to Al)"}, "Au2": {"isomer_shift_mm_per_s": null, "quadrupole_splitting_mm_per_s": -1.75, "Vzz_1e21_V_per_m2": -14.9, "asymmetry": 0.84, "Vzz_axis": "at 43° to its shortest bond (to Al)"}, "Au3": {"isomer_shift_mm_per_s": null, "quadrupole_splitting_mm_per_s": 2.36, "Vzz_1e21_V_per_m2": 19.8, "asymmetry": 0.89, "Vzz_axis": "at 76° to its shortest bond (to Al)"}, "Au4": {"isomer_shift_mm_per_s": null, "quadrupole_splitting_mm_per_s": -1.02, "Vzz_1e21_V_per_m2": -8.65, "asymmetry": 0.83, "Vzz_axis": "towards a neighbouring Au"}}}, "structure": {"cell": {"a": 4.925, "b": 5.15, "c": 9.352, "alpha": 83.97, "beta": 83.22, "gamma": 68.74}, "sites": [["Ag", "1a", 0, 0, 0], ["Ag", "2i", 0.047, 0.0464, 0.6704], ["Au", "1e", 0.5, 0.5, 0], ["Au", "2i", 0.0426, 0.5224, 0.8203], ["Au", "2i", 0.5024, 0.2384, 0.5441], ["Au", "2i", 0.4688, 0.9831, 0.1628], ["Al", "2i", 0.4398, 0.4329, 0.2824]], "relaxed_in": "r²SCAN", "starting_structure": "a calculated one from the Alexandria database"}, "ground_state": {"method": "r²SCAN", "program": "dft", "energy_above_hull_meV_per_atom": 59, "magnetic_order": "none"}, "notes_on_the_results": {"notes": ["The parameters are for atoms at rest. Velocities are for the γ ray of 77.3 keV. The splitting has the sign of eQVzz, for the ground level's tabulated quadrupole moment Q of +547 mb (Stone, IAEA, INDC(NDS)-0833, 2021). A site's number counts its element's sites in the structure's order.", "At Au1 the isomer shift comes out as +1.54 mm/s.", "At Au2 the isomer shift comes out as +1.97 mm/s.", "At Au3 the isomer shift comes out as +2.79 mm/s.", "At Au4 the isomer shift comes out as +1.00 mm/s.", "By Löwdin's projections in the DFT code, Au2's d orbitals hold 9.73 electrons, and dxy + dx²−y² − (dxz + dyz)/2 − dz² is +0.04, with z along the axis of Vzz; Au3's d orbitals hold 9.70 electrons, and dxy + dx²−y² − (dxz + dyz)/2 − dz² is −0.09, with z along the axis of Vzz; Au4's d orbitals hold 9.73 electrons, and dxy + dx²−y² − (dxz + dyz)/2 − dz² is +0.01, with z along the axis of Vzz. These counts move charge from anions to cations, so they compare only between sites with like neighbours, and to about 0.03 electron. A positive imbalance makes Vzz more positive, but uneven p orbitals, which aren't counted, often outweigh it.", "The isomer shift is against a source in Pt, from the density at the nucleus by a straight line that is fitted to the measured shifts of 12 sites. It misses those by nearly a fifth of their range, so the shift isn't given as a value."]}, "run_times": {"this_property": ["r²SCAN single point with electric field gradients (12 atoms, 924 k-points): 1.7 min on 16 vCPUs (Intel Xeon).", "r²SCAN single point with electric field gradients on a coarser k-mesh as a check (12 atoms, 420 k-points): 44 s on 16 vCPUs (Intel Xeon).", "r²SCAN single point (12 atoms, 420 k-points): 54 s on 16 vCPUs (Intel Xeon).", "Together these used 53 vCPU-minutes."]}}